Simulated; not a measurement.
{"formula": "Mg2IrSi2", "space_group": "C2/m", "property": "Mössbauer parameters", "of": {"nucleus": "193Ir"}, "method": {"name": "r²SCAN", "program": "dft", "known_error": "These runs use's own PAW data, which differ from the ground state's."}, "notes": ["Spin–orbit coupling is left out, which can move the gradients at and beside Ir. In our tests it moved some heavy elements' by next to nothing, and Bi's in Bi₂Se₃ by over half."], "caution": "The crystal's structure or ground state is in some doubt; see the notes after the results.", "structure": {"cell": {"a": 9.833, "b": 4.065, "c": 9.492, "beta": 117.89}, "sites": [["Mg", "4i", 0.006, 0, 0.1813], ["Mg", "4i", 0.1929, 0, 0.6087], ["Ir", "4i", 0.2734, 0, 0.1372], ["Si", "4i", 0.3639, 0, 0.9428], ["Si", "4i", 0.4889, 0, 0.618]], "relaxed_in": "r²SCAN", "starting_structure": "a calculated one from the Open Quantum Materials Database"}, "values": {"sites": {"Ir": {"isomer_shift_mm_per_s": 0.5, "quadrupole_splitting_mm_per_s": -2.91, "Vzz_1e21_V_per_m2": -18.8, "asymmetry": 0.07, "Vzz_axis": "at 60° to its shortest bond (to Si)"}}}, "ground_state": {"method": "r²SCAN", "program": "dft", "energy_above_hull_meV_per_atom": 22, "magnetic_order": "none"}, "notes_on_the_results": {"notes": ["The parameters are for atoms at rest. Velocities are for the γ ray of 73 keV. The splitting has the sign of eQVzz, for the ground level's tabulated quadrupole moment Q of +751 mb (Stone, IAEA, INDC(NDS)-0833, 2021).", "By Löwdin's projections in the DFT code, Ir's d orbitals hold 8.35 electrons, and dxy + dx²−y² − (dxz + dyz)/2 − dz² is −0.09, with z along the axis of Vzz. These counts move charge from anions to cations, so they compare only between sites with like neighbours, and to about 0.03 electron. A positive imbalance makes Vzz more positive, but uneven p orbitals, which aren't counted, often outweigh it.", "The isomer shift is against Ir metal, from the density at the nucleus by a straight line that is fitted to the measured shifts of 7 sites. So few sites make the known error itself unsure, and five of them are complex ions, which we calculated in salts of our own choice.", "The remaining notes are on the crystal's structure and ground state.", "Another structure of this formula, one from OQMD in space group P4/mbm, lies 13 meV per atom below the crystal."]}, "run_times": {"this_property": ["r²SCAN single point with electric field gradients (10 atoms, 2,400 k-points): 24 s on 16 vCPUs (Intel Xeon).", "r²SCAN single point with electric field gradients on a coarser k-mesh as a check (10 atoms, 1,200 k-points): 48 s on 4 vCPUs (Intel Xeon).", "r²SCAN single point (10 atoms, 540 k-points): 14 s on 16 vCPUs (Intel Xeon).", "Together these used 13 vCPU-minutes."]}}